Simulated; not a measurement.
{"formula": "Ti5Co4Pd", "space_group": "P4/mmm", "property": "magnetic ground state among collinear orders", "method": {"name": "r²SCAN", "program": "dft", "known_error": "On metals of V to Ni other than oxides and halides in our tests, it told rightly whether a magnet has a net moment or is an antiferromagnet in 82 of 96, made strong magnets' net moments 14% too large on average, and gave moments to 13 of 22 that have no magnetic order. Its competing phases and elements may have used any of our builds. Put on one zero, their energies agreed within 0.13 meV per atom in nine of ten, but about one magnetic run in fifty ended in another state."}, "notes": ["The moments are spins alone, and a site's is that within a sphere whose radius is about 0.4 of its atom's shortest bond.", "A label such as Ti1 counts that element's sites, in the structure's order.", "r²SCAN puts the magnetic metals Cr, Fe and Co too low in energy beside many of their compounds, so one that has been made can seem unstable, most of all where that element is among its competing phases.", "Plain r²SCAN's moments in the antiferromagnetic metals that we tested were about right where the measured ones are large, but 1 to 2 μB too high where those are about 2 μB or less. Plain r²SCAN also gives moments, small or large, to many metals that have no magnetic order."], "caution": "Some of these results are doubtful; see the notes after them.", "structure": {"cell": {"a": 2.993, "c": 15.414}, "sites": [["Ti", "1a", 0, 0, 0], ["Ti", "2g", 0, 0, 0.1931], ["Ti", "2g", 0, 0, 0.3866], ["Co", "2h", 0.5, 0.5, 0.0965], ["Co", "2h", 0.5, 0.5, 0.2903], ["Pd", "1d", 0.5, 0.5, 0.5]], "relaxed_in": "r²SCAN", "starting_structure": "a calculated one from the Alexandria database"}, "values": {"magnetic_order": "antiferromagnetic", "kind_of_order_is_decided_in_this_method": true, "net_moment_μB_per_formula_unit": 0.0, "site_moments_μB": {"Ti1": [0.24, -0.24], "Ti2": [0.26, -0.26], "Ti3": [0.24, -0.24], "Co1": [1.38, -1.38], "Co2": [1.48, -1.48]}, "list_of_orders": [{"order": "the ground state's order (spins opposed in none of the Co1–Co1 pairs at 2.98 Å, none of the Co1–Co2 pairs at 3.01 Å and all of the Co2–Co2 pairs at 6.52 Å)", "energy_meV_per_magnetic_atom": -4.8}, {"order": "parallel spins", "energy_meV_per_magnetic_atom": 0}, {"order": "spins opposed in none of the Co1–Co1 pairs at 2.98 Å, half of the Co1–Co2 pairs at 3.01 Å and all of the Co2–Co2 pairs at 6.52 Å", "energy_meV_per_magnetic_atom": 7.8}, {"order": "spins opposed in all of the Co1–Co1 pairs at 2.98 Å, none of the Co1–Co2 pairs at 3.01 Å and all of the Co2–Co2 pairs at 6.52 Å", "energy_meV_per_magnetic_atom": 112}]}, "ground_state": {"method": "r²SCAN", "program": "dft", "energy_above_hull_meV_per_atom": 21}, "notes_on_the_results": {"notes": ["By their coarse meshes of k-points, the list's energies can be several meV off.", "Spins are parallel out to 5.99 Å, and opposed in all of the Co2–Co2 pairs at 6.47 Å and in none of the Co1–Co2 pairs at 6.67 Å.", "This is the lowest state found from 28 collinear starts. The list's distances and energies, per Co, are from rougher runs with fewer k-points, on the structure relaxed from parallel spins. With the two compared states relaxed and with the full k-points, this state lies 5.5 meV per Co below parallel spins. The list leaves out further states, from +14.5 up."]}}